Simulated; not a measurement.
{"material": "amorphous B₀.₈Ge₀.₂O₁.₆ on Si", "family": "amorphous insulators on silicon, germanium and other cubic channels", "design": {"channel": "Si", "host": "B", "guest": "Ge", "share": 0.2, "nitrogen": 0}, "what": "one periodic stack of amorphous B₀.₈Ge₀.₂O₁.₆ and Si(001), with two interfaces", "formula": "B44Ge11O104Si88", "method": "A stack is periodic, with two abrupt interfaces on Si(001), and has no native oxide, interlayer, hydrogen or fixed charge. The insulator has just enough extra anions to take the electrons of the faces' cut bonds. The insulator was melted and quenched between the faces by the learned potential PET-MAD, with every mass set to 25 u, under restraints that keep the channel whole, its back bonds free of anions, the anions apart and the film unpolarised. Then r²SCAN relaxed it for up to about eight steps at one k-point, with the channel's inner planes held, and lined up the two sides by the potentials at their atoms. The insulator's edges are medians over 6 cells of the glass alone, which PET-MAD quenched and r²SCAN relaxed. They are from PBE0 with 1/ε∞ of exact exchange, in one snapshot of PET-MAD's zero-point and 300 K vibrations. The channel's edges are HSE06's at r²SCAN's lattice, with the valence edge raised as spin–orbit coupling raises r²SCAN's. The code is our DFT code, but for the channel's lattice and spin–orbit shift and the glass's ε∞, which are VASP's.", "check_against_measurements": {"summary": "This method failed its check, against internal photoemission from one group on 12 channels and photoemission from seven groups on silicon. Between channels, a change in the insulator's conduction edge over the channel's valence edge was 0.68 eV off (root mean square), where 0.5 was allowed and predicting no change gives 0.70. A change of insulator was 0.69 eV off for electrons, against 0.64, and 0.87 for holes, against 0.92. Without silica, both were about twice as far off as predicting no change. Against internal photoemission, the conduction edges of insulators other than silica lay 0.5 eV too low on silicon, on average, and 0.5 eV too high on germanium. Barriers for holes were 0.7 eV too high on average, and Al₂O₃'s and HfO₂'s on silicon 0.9 to 2.3 eV too high. Nine of the alloy channels weren't compared, SiGe among them. The channel's gap, which the barrier for electrons subtracts, is unchecked, as are the density, the permittivity and the bonds.", "properties": {}}, "caveats": ["The potential feels no long-range field, and it sets where the ions near the interface end up, and so the interface's dipole. Melting eight pairs again in r²SCAN moved their mean barriers by up to 0.7 eV, and the standard errors leave that out.", "A stack has a gap if r²SCAN gives it over 0.3 eV at its one k-point. The others are averaged in, and the mean is unsound if they are the majority.", "By our own rule, a cell is partly crystallised if its cations' strongest Bragg peak is over half a perfect crystal's. Glassy ones have 0.15 to 0.4 of it, and some lie between.", "The hybrid's gaps of these glasses can miss those of real films by about 2 eV either way. Silica's is 9.9 eV against a measured 8.9 (Afanas'ev and Stesmans, 2000)."], "this_stack": {"electron_barrier_ev": null, "hole_barrier_ev": null, "r2scan_gap_at_one_k_point_ev": 0.059}, "mean_of_all_stacks": {"electron_barrier_ev": null, "hole_barrier_ev": null, "percent_with_a_gap": 40.0}, "partly_crystallised": false, "strongest_bragg_peak_of_the_cations": 0.18, "mean_atom_of_the_channel_faces": {"bonds_to_insulator_anions": 2.062, "bonds_to_insulator_cations": 0.0, "bonds_along_the_face": 0.0, "share_with_under_four_bonds": 0.0}, "largest_force_left_ev_angstrom": 0.295, "quench_ps": 13.8, "structure_from_learned_potential": {"lattice_angstrom": [[10.88, 0.0, 0.0], [0.0, 10.88, 0.0], [0.0, 0.0, 35.03]], "sites_fractional": [["Si", 0.0239, 0.0373, 0.3861], ["Si", 0.2335, 0.2363, 0.3845], ["Si", 0.024, 0.5211, 0.3895], ["Si", 0.229, 0.7275, 0.3899], ["Si", 0.5101, 0.028, 0.3955], ["Si", 0.7301, 0.2246, 0.3885], ["Si", 0.53, 0.5117, 0.3933], ["Si", 0.7427, 0.7209, 0.3992], ["Si", 0.1243, 0.3798, 0.3483], ["Si", 0.3789, 0.1239, 0.3492], ["Si", 0.1233, 0.8745, 0.3516], ["Si", 0.3744, 0.6154, 0.3536], ["Si", 0.6263, 0.3721, 0.3507], ["Si", 0.8703, 0.1233, 0.3477], ["Si", 0.6213, 0.8692, 0.3574], ["Si", 0.8724, 0.6259, 0.3526], ["Si", 0.9969, 0.2523, 0.3105], ["Si", 0.251, 0.9971, 0.3115], ["Si", 0.996, 0.7512, 0.3122], ["Si", 0.2531, 0.5003, 0.3107], ["Si", 0.4998, 0.2519, 0.3108], ["Si", 0.7429, 0.9904, 0.3127], ["Si", 0.4979, 0.7499, 0.3144], ["Si", 0.7522, 0.4989, 0.312], ["Si", 0.125, 0.125, 0.2718], ["Si", 0.375, 0.375, 0.2718], ["Si", 0.125, 0.625, 0.2718], ["Si", 0.375, 0.875, 0.2718], ["Si", 0.625, 0.125, 0.2718], ["Si", 0.875, 0.375, 0.2718], ["Si", 0.625, 0.625, 0.2718], ["Si", 0.875, 0.875, 0.2718], ["Si", 0.0, 0.0, 0.2329], ["Si", 0.25, 0.25, 0.2329], ["Si", 0.0, 0.5, 0.2329], ["Si", 0.25, 0.75, 0.2329], ["Si", 0.5, 0.0, 0.2329], ["Si", 0.75, 0.25, 0.2329], ["Si", 0.5, 0.5, 0.2329], ["Si", 0.75, 0.75, 0.2329], ["Si", 0.125, 0.375, 0.1941], ["Si", 0.375, 0.125, 0.1941], ["Si", 0.125, 0.875, 0.1941], ["Si", 0.375, 0.625, 0.1941], ["Si", 0.625, 0.375, 0.1941], ["Si", 0.875, 0.125, 0.1941], ["Si", 0.625, 0.875, 0.1941], ["Si", 0.875, 0.625, 0.1941], ["Si", 0.0, 0.25, 0.1553], ["Si", 0.25, 0.0, 0.1553], ["Si", 0.0, 0.75, 0.1553], ["Si", 0.25, 0.5, 0.1553], ["Si", 0.5, 0.25, 0.1553], ["Si", 0.75, 0.0, 0.1553], ["Si", 0.5, 0.75, 0.1553], ["Si", 0.75, 0.5, 0.1553], ["Si", 0.125, 0.125, 0.1165], ["Si", 0.375, 0.375, 0.1165], ["Si", 0.125, 0.625, 0.1165], ["Si", 0.375, 0.875, 0.1165], ["Si", 0.625, 0.125, 0.1165], ["Si", 0.875, 0.375, 0.1165], ["Si", 0.625, 0.625, 0.1165], ["Si", 0.875, 0.875, 0.1165], ["Si", 0.001, 0.0007, 0.0775], ["Si", 0.2516, 0.2467, 0.0766], ["Si", 0.0051, 0.4953, 0.0796], ["Si", 0.2521, 0.7465, 0.0794], ["Si", 0.5007, 0.998, 0.0776], ["Si", 0.7497, 0.2513, 0.0786], ["Si", 0.4992, 0.4984, 0.0778], ["Si", 0.7494, 0.7511, 0.0784], ["Si", 0.1282, 0.3751, 0.0389], ["Si", 0.3736, 0.1177, 0.0378], ["Si", 0.1248, 0.8671, 0.0418], ["Si", 0.375, 0.6233, 0.0398], ["Si", 0.6186, 0.3694, 0.0396], ["Si", 0.8796, 0.1325, 0.04], ["Si", 0.627, 0.8729, 0.0386], ["Si", 0.8759, 0.6198, 0.0442], ["Si", 0.976, 0.2836, 0.0007], ["Si", 0.2682, 0.9627, 0.0029], ["Si", 0.0178, 0.7195, 0.0061], ["Si", 0.2318, 0.5204, 0.0005], ["Si", 0.5194, 0.2217, 1.0], ["Si", 0.7353, 0.0252, 0.005], ["Si", 0.4818, 0.7632, 0.0015], ["Si", 0.7627, 0.486, 0.0067], ["Ge", 0.2557, 0.4539, 0.9105], ["O", 0.3416, 0.1416, 0.6003], ["B", 0.4401, 0.4929, 0.7658], ["O", 0.2316, 0.0621, 0.4719], ["O", 0.6569, 0.4248, 0.72], ["Ge", 0.6689, 0.5563, 0.6924], ["O", 0.2986, 0.3006, 0.4212], ["O", 0.3388, 0.5691, 0.5468], ["O", 0.373, 0.3604, 0.893], ["B", 0.6468, 0.8811, 0.8862], ["O", 0.749, 0.1718, 0.5867], ["B", 0.8621, 0.7288, 0.7013], ["B", 0.2186, 0.0395, 0.9291], ["O", 0.8035, 0.7744, 0.5922], ["B", 0.5474, 0.8784, 0.7885], ["B", 0.7916, 0.8061, 0.5549], ["O", 0.5532, 0.0905, 0.5935], ["B", 0.7997, 0.9274, 0.9345], ["Ge", 0.4076, 0.2222, 0.9153], ["O", 0.2205, 0.6618, 0.4987], ["B", 0.0178, 0.3325, 0.9257], ["O", 0.0972, 0.7892, 0.9212], ["B", 0.1052, 0.9385, 0.6334], ["O", 0.9931, 0.6216, 0.627], ["B", 0.9525, 0.2271, 0.504], ["O", 0.4286, 0.8786, 0.7994], ["O", 0.9464, 0.767, 0.9685], ["O", 0.1243, 0.6121, 0.5568], ["O", 0.9918, 0.6701, 0.7856], ["B", 0.7944, 0.2979, 0.9084], ["O", 0.6878, 0.3618, 0.9141], ["O", 0.2475, 0.2639, 0.7263], ["O", 0.1614, 0.2477, 0.6162], ["B", 0.1258, 0.7317, 0.4838], ["O", 0.7489, 0.2715, 0.839], ["O", 0.6191, 0.3073, 0.4774], ["O", 0.6278, 0.9701, 0.8004], ["O", 0.142, 0.8447, 0.47], ["O", 0.6234, 0.129, 0.4055], ["O", 0.7174, 0.1157, 0.485], ["O", 0.3097, 0.2133, 0.6637], ["O", 0.8189, 0.6118, 0.6972], ["Ge", 0.7678, 0.9296, 0.8211], ["O", 0.1247, 0.6248, 0.4052], ["O", 0.8278, 0.0636, 0.8406], ["O", 0.2001, 0.7829, 0.8624], ["O", 0.6185, 0.6292, 0.3989], ["B", 0.6437, 0.209, 0.5003], ["Ge", 0.0988, 0.5382, 0.6001], ["O", 0.516, 0.4447, 0.4348], ["O", 0.8006, 0.1768, 0.8973], ["O", 0.2855, 0.4756, 0.9599], ["B", 0.8834, 0.9206, 0.4336], ["O", 0.0098, 0.6768, 0.4859], ["O", 0.5387, 0.4194, 0.7765], ["O", 0.5878, 0.5562, 0.9147], ["O", 0.3992, 0.7236, 0.5917], ["O", 0.9348, 0.3148, 0.4769], ["B", 0.9184, 0.7638, 0.7731], ["O", 0.6285, 0.1219, 0.9925], ["O", 0.8735, 0.2322, 0.5345], ["B", 0.9055, 0.3479, 0.4408], ["Ge", 0.3547, 0.1246, 0.754], ["O", 0.4677, 0.2697, 0.9598], ["O", 0.5981, 0.1965, 0.5363], ["B", 0.9841, 0.8167, 0.9343], ["O", 0.3756, 0.8724, 0.4997], ["Ge", 0.2949, 0.9179, 0.4579], ["B", 0.6054, 0.6024, 0.9497], ["O", 0.3779, 0.8666, 0.9902], ["Ge", 0.9236, 0.764, 0.6245], ["B", 0.432, 0.0573, 0.5957], ["O", 0.2671, 0.1539, 0.927], ["O", 0.2681, 0.0194, 0.7881], ["O", 0.9628, 0.0126, 0.429], ["O", 0.1994, 0.9682, 0.898], ["O", 0.7756, 0.6661, 0.4448], ["O", 0.9612, 0.1929, 0.5961], ["B", 0.9968, 0.6086, 0.8197], ["Ge", 0.8608, 0.7226, 0.4815], ["O", 0.8886, 0.7792, 0.7359], ["O", 0.1228, 0.6208, 0.9935], ["O", 0.1724, 0.9933, 0.6555], ["O", 0.5948, 0.7891, 0.7658], ["B", 0.2989, 0.2979, 0.4602], ["O", 0.1893, 0.9972, 0.9652], ["O", 0.1126, 0.3841, 0.9066], ["B", 0.4064, 0.6047, 0.5775], ["O", 0.9035, 0.8896, 0.9155], ["Ge", 0.7224, 0.9654, 0.5001], ["B", 0.6577, 0.4694, 0.8946], ["B", 0.2606, 0.2959, 0.689], ["O", 0.0257, 0.3984, 0.5924], ["O", 0.331, 0.2525, 0.7864], ["O", 0.0422, 0.1386, 0.502], ["B", 0.1648, 0.8482, 0.8931], ["O", 0.2612, 0.5938, 0.8876], ["B", 0.5399, 0.6912, 0.7479], ["B", 0.5132, 0.3588, 0.4632], ["O", 0.0317, 0.8776, 0.6105], ["O", 0.9581, 0.3336, 0.8187], ["O", 0.5282, 0.6927, 0.9633], ["O", 0.8983, 0.5545, 0.836], ["B", 0.2714, 0.3378, 0.7629], ["O", 0.4861, 0.5248, 0.5943], ["O", 0.5041, 0.1126, 0.8961], ["O", 0.8146, 0.2875, 0.4215], ["B", 0.6511, 0.4266, 0.7595], ["O", 0.2413, 0.542, 0.6234], ["B", 0.1877, 0.6554, 0.8616], ["B", 0.4934, 0.8652, 0.5104], ["B", 0.2948, 0.4794, 0.6528], ["B", 0.8622, 0.1993, 0.5719], ["O", 0.3796, 0.0339, 0.8459], ["B", 0.7918, 0.1705, 0.8572], ["O", 0.8476, 0.8948, 0.4728], ["O", 0.2269, 0.412, 0.6777], ["O", 0.7285, 0.8361, 0.8608], ["O", 0.881, 0.8052, 0.6704], ["O", 0.0346, 0.261, 0.9584], ["O", 0.4044, 0.3235, 0.4794], ["O", 0.6294, 0.5303, 0.6449], ["B", 0.439, 0.8326, 0.5778], ["O", 0.1082, 0.5968, 0.8388], ["O", 0.6901, 0.495, 0.859], ["O", 0.8658, 0.3842, 0.9942], ["O", 0.4609, 0.6186, 0.7671], ["O", 0.7582, 0.4386, 0.7792], ["O", 0.5286, 0.9076, 0.8762], ["B", 0.0526, 0.278, 0.6008], ["O", 0.127, 0.1392, 0.3987], ["O", 0.967, 0.4471, 0.4259], ["O", 0.3091, 0.7993, 0.4217], ["O", 0.7956, 0.7165, 0.527], ["O", 0.399, 0.936, 0.5955], ["Ge", 0.8015, 0.4241, 0.827], ["B", 0.6345, 0.1539, 0.5717], ["O", 0.4261, 0.0015, 0.4326], ["B", 0.2279, 0.6132, 0.5341], ["O", 0.7011, 0.5649, 0.9728], ["O", 0.1956, 0.2716, 0.4807], ["O", 0.5214, 0.8372, 0.5476], ["O", 0.8409, 0.8489, 0.4062], ["O", 0.8177, 0.9824, 0.9691], ["B", 0.3545, 0.9747, 0.8113], ["B", 0.0498, 0.3482, 0.7974], ["O", 0.6826, 0.9058, 0.9233], ["O", 0.8856, 0.8515, 0.7995], ["O", 0.1415, 0.3684, 0.7773], ["O", 0.5922, 0.8866, 0.4861], ["B", 0.269, 0.1942, 0.6272], ["O", 0.5742, 0.6712, 0.7108], ["O", 0.7738, 0.9293, 0.546], ["B", 0.1548, 0.1519, 0.4837], ["B", 0.4698, 0.0171, 0.8714], ["B", 0.5111, 0.5161, 0.6324], ["O", 0.3272, 0.4541, 0.7576], ["O", 0.4199, 0.488, 0.6583], ["O", 0.9021, 0.3607, 0.9141]]}, "structure_after_r2scan": {"lattice_angstrom": [[10.88, 0.0, 0.0], [0.0, 10.88, 0.0], [0.0, 0.0, 35.03]], "sites_fractional": [["Si", 0.0267, 0.0389, 0.3843], ["Si", 0.238, 0.2375, 0.3829], ["Si", 0.0277, 0.5203, 0.3884], ["Si", 0.2336, 0.7264, 0.3874], ["Si", 0.5159, 0.0278, 0.3925], ["Si", 0.7344, 0.2249, 0.3862], ["Si", 0.5344, 0.5143, 0.3916], ["Si", 0.7476, 0.7237, 0.3985], ["Si", 0.1267, 0.3803, 0.3469], ["Si", 0.3812, 0.124, 0.3475], ["Si", 0.1248, 0.8748, 0.351], ["Si", 0.3785, 0.6149, 0.3522], ["Si", 0.628, 0.3722, 0.3498], ["Si", 0.8733, 0.1235, 0.3459], ["Si", 0.6239, 0.8708, 0.3551], ["Si", 0.8757, 0.6254, 0.3518], ["Si", 0.9989, 0.2532, 0.3099], ["Si", 0.2511, 0.9973, 0.3111], ["Si", 0.9976, 0.7518, 0.3119], ["Si", 0.2549, 0.5016, 0.3101], ["Si", 0.5015, 0.2528, 0.3102], ["Si", 0.7445, 0.9915, 0.3118], ["Si", 0.4994, 0.7499, 0.3136], ["Si", 0.7531, 0.4998, 0.3119], ["Si", 0.125, 0.125, 0.2718], ["Si", 0.375, 0.375, 0.2718], ["Si", 0.125, 0.625, 0.2718], ["Si", 0.375, 0.875, 0.2718], ["Si", 0.625, 0.125, 0.2718], ["Si", 0.875, 0.375, 0.2718], ["Si", 0.625, 0.625, 0.2718], ["Si", 0.875, 0.875, 0.2718], ["Si", 0.0, 0.0, 0.2329], ["Si", 0.25, 0.25, 0.2329], ["Si", 0.0, 0.5, 0.2329], ["Si", 0.25, 0.75, 0.2329], ["Si", 0.5, 0.0, 0.2329], ["Si", 0.75, 0.25, 0.2329], ["Si", 0.5, 0.5, 0.2329], ["Si", 0.75, 0.75, 0.2329], ["Si", 0.125, 0.375, 0.1941], ["Si", 0.375, 0.125, 0.1941], ["Si", 0.125, 0.875, 0.1941], ["Si", 0.375, 0.625, 0.1941], ["Si", 0.625, 0.375, 0.1941], ["Si", 0.875, 0.125, 0.1941], ["Si", 0.625, 0.875, 0.1941], ["Si", 0.875, 0.625, 0.1941], ["Si", 0.0, 0.25, 0.1553], ["Si", 0.25, 0.0, 0.1553], ["Si", 0.0, 0.75, 0.1553], ["Si", 0.25, 0.5, 0.1553], ["Si", 0.5, 0.25, 0.1553], ["Si", 0.75, 0.0, 0.1553], ["Si", 0.5, 0.75, 0.1553], ["Si", 0.75, 0.5, 0.1553], ["Si", 0.125, 0.125, 0.1165], ["Si", 0.375, 0.375, 0.1165], ["Si", 0.125, 0.625, 0.1165], ["Si", 0.375, 0.875, 0.1165], ["Si", 0.625, 0.125, 0.1165], ["Si", 0.875, 0.375, 0.1165], ["Si", 0.625, 0.625, 0.1165], ["Si", 0.875, 0.875, 0.1165], ["Si", 0.0003, 0.001, 0.0769], ["Si", 0.2509, 0.2474, 0.0761], ["Si", 0.0029, 0.497, 0.079], ["Si", 0.2516, 0.7467, 0.079], ["Si", 0.5002, 0.9989, 0.0772], ["Si", 0.7503, 0.2504, 0.0778], ["Si", 0.4988, 0.4986, 0.0773], ["Si", 0.7488, 0.7515, 0.0779], ["Si", 0.1259, 0.3756, 0.0381], ["Si", 0.3727, 0.1183, 0.0366], ["Si", 0.1239, 0.8667, 0.0408], ["Si", 0.3732, 0.6228, 0.0388], ["Si", 0.6184, 0.3696, 0.0387], ["Si", 0.8782, 0.1299, 0.0378], ["Si", 0.6253, 0.8729, 0.0378], ["Si", 0.8733, 0.6208, 0.0424], ["Si", 0.9735, 0.2852, 0.9996], ["Si", 0.2687, 0.9618, 0.002], ["Si", 0.0185, 0.7186, 0.0047], ["Si", 0.2288, 0.5209, 0.9996], ["Si", 0.5208, 0.2212, 0.999], ["Si", 0.732, 0.0228, 0.0025], ["Si", 0.4795, 0.764, 0.0008], ["Si", 0.7608, 0.4856, 0.0047], ["Ge", 0.2533, 0.4526, 0.9102], ["O", 0.3832, 0.1565, 0.6094], ["B", 0.431, 0.5399, 0.7536], ["O", 0.2472, 0.0639, 0.4671], ["O", 0.6751, 0.463, 0.7104], ["Ge", 0.6749, 0.588, 0.6802], ["O", 0.3064, 0.3025, 0.4188], ["O", 0.3462, 0.5841, 0.5373], ["O", 0.3712, 0.3608, 0.8918], ["B", 0.657, 0.9018, 0.8759], ["O", 0.7741, 0.176, 0.5869], ["B", 0.8891, 0.7355, 0.6946], ["B", 0.2235, 0.0418, 0.9289], ["O", 0.8319, 0.8044, 0.5933], ["B", 0.547, 0.9149, 0.7768], ["B", 0.8102, 0.8239, 0.5555], ["O", 0.5783, 0.0881, 0.5903], ["B", 0.7954, 0.9231, 0.9301], ["Ge", 0.408, 0.2245, 0.9151], ["O", 0.2192, 0.6621, 0.4891], ["B", 0.015, 0.3348, 0.925], ["O", 0.1002, 0.7976, 0.9209], ["B", 0.1351, 0.9575, 0.6168], ["O", 0.0018, 0.6181, 0.6173], ["B", 0.9675, 0.2174, 0.5013], ["O", 0.4273, 0.9134, 0.7871], ["O", 0.9468, 0.7697, 0.9674], ["O", 0.1302, 0.6133, 0.5483], ["O", 0.9828, 0.7094, 0.7941], ["B", 0.7939, 0.3123, 0.9001], ["O", 0.6873, 0.3773, 0.9037], ["O", 0.2797, 0.303, 0.726], ["O", 0.194, 0.2587, 0.6069], ["B", 0.1251, 0.7369, 0.477], ["O", 0.7429, 0.3027, 0.8252], ["O", 0.6289, 0.3227, 0.4778], ["O", 0.626, 0.0028, 0.791], ["O", 0.1454, 0.8512, 0.4643], ["O", 0.6289, 0.1275, 0.4021], ["O", 0.7118, 0.1247, 0.4838], ["O", 0.2812, 0.2012, 0.6673], ["O", 0.8205, 0.6531, 0.6736], ["Ge", 0.7703, 0.9649, 0.8094], ["O", 0.1287, 0.6246, 0.4023], ["O", 0.8339, 0.1037, 0.8222], ["O", 0.2013, 0.784, 0.8623], ["O", 0.6248, 0.6316, 0.3942], ["B", 0.6537, 0.2248, 0.5014], ["Ge", 0.1115, 0.5367, 0.5916], ["O", 0.5234, 0.4541, 0.434], ["O", 0.8013, 0.1996, 0.882], ["O", 0.285, 0.4745, 0.9592], ["B", 0.8843, 0.9257, 0.4325], ["O", 0.0075, 0.6858, 0.4775], ["O", 0.5215, 0.452, 0.7582], ["O", 0.5832, 0.569, 0.9116], ["O", 0.3956, 0.7343, 0.5849], ["O", 0.9477, 0.2988, 0.4725], ["B", 0.9142, 0.7762, 0.7691], ["O", 0.627, 0.1204, 0.9889], ["O", 0.8882, 0.2227, 0.5315], ["B", 0.9113, 0.3433, 0.4386], ["Ge", 0.3798, 0.2173, 0.767], ["O", 0.473, 0.2732, 0.9584], ["O", 0.6226, 0.221, 0.5386], ["B", 0.985, 0.8193, 0.9336], ["O", 0.3825, 0.8663, 0.4961], ["Ge", 0.3031, 0.9148, 0.4547], ["B", 0.6044, 0.6041, 0.9479], ["O", 0.3772, 0.8668, 0.9874], ["Ge", 0.9543, 0.7671, 0.6231], ["B", 0.4563, 0.0652, 0.5982], ["O", 0.268, 0.1577, 0.9269], ["O", 0.2901, 0.0799, 0.7794], ["O", 0.9619, 0.0186, 0.4267], ["O", 0.2142, 0.9697, 0.8972], ["O", 0.7667, 0.675, 0.4452], ["O", 0.9905, 0.1893, 0.5911], ["B", 0.9809, 0.6312, 0.8246], ["Ge", 0.8585, 0.7317, 0.481], ["O", 0.8996, 0.7319, 0.7326], ["O", 0.1207, 0.6201, 0.9895], ["O", 0.1954, 0.0454, 0.6285], ["O", 0.594, 0.8353, 0.7504], ["B", 0.3086, 0.2989, 0.458], ["O", 0.1894, 0.9987, 0.9643], ["O", 0.1092, 0.3858, 0.9052], ["B", 0.4085, 0.6174, 0.5694], ["O", 0.9018, 0.8843, 0.9128], ["Ge", 0.724, 0.9756, 0.4994], ["B", 0.6448, 0.4865, 0.8882], ["B", 0.2677, 0.3059, 0.6869], ["O", 0.0439, 0.3953, 0.5832], ["O", 0.2924, 0.3362, 0.7906], ["O", 0.0584, 0.1302, 0.4996], ["B", 0.1715, 0.852, 0.8932], ["O", 0.2583, 0.5918, 0.8864], ["B", 0.546, 0.7326, 0.7339], ["B", 0.5226, 0.3683, 0.4626], ["O", 0.0751, 0.865, 0.604], ["O", 0.9413, 0.3831, 0.8002], ["O", 0.531, 0.6947, 0.963], ["O", 0.8764, 0.5767, 0.837], ["B", 0.2539, 0.4006, 0.7575], ["O", 0.4911, 0.5376, 0.5846], ["O", 0.5011, 0.1164, 0.8932], ["O", 0.8161, 0.29, 0.4192], ["B", 0.6428, 0.4699, 0.7488], ["O", 0.2535, 0.5433, 0.6144], ["B", 0.1807, 0.6578, 0.8633], ["B", 0.4995, 0.8699, 0.508], ["B", 0.3062, 0.4804, 0.6443], ["B", 0.8851, 0.1973, 0.5699], ["O", 0.3852, 0.0562, 0.8388], ["B", 0.7918, 0.2025, 0.8426], ["O", 0.8472, 0.9032, 0.4712], ["O", 0.2383, 0.4168, 0.6696], ["O", 0.7475, 0.8748, 0.8503], ["O", 0.9543, 0.8152, 0.6708], ["O", 0.0324, 0.2619, 0.9571], ["O", 0.4139, 0.3256, 0.4769], ["O", 0.6358, 0.5494, 0.6338], ["B", 0.4453, 0.8445, 0.5757], ["O", 0.0892, 0.6042, 0.8433], ["O", 0.6565, 0.5154, 0.8511], ["O", 0.8641, 0.3852, 0.9914], ["O", 0.467, 0.6613, 0.7532], ["O", 0.7329, 0.4998, 0.7735], ["O", 0.5402, 0.9257, 0.8636], ["B", 0.0801, 0.2785, 0.5945], ["O", 0.1302, 0.1413, 0.3958], ["O", 0.9711, 0.4456, 0.4246], ["O", 0.3176, 0.7949, 0.4188], ["O", 0.8134, 0.7297, 0.5288], ["O", 0.4137, 0.9452, 0.5962], ["Ge", 0.7764, 0.461, 0.82], ["B", 0.6579, 0.1629, 0.5722], ["O", 0.4344, 0.9956, 0.4291], ["B", 0.2322, 0.6191, 0.5252], ["O", 0.7003, 0.5564, 0.9687], ["O", 0.2059, 0.2697, 0.4783], ["O", 0.5278, 0.8532, 0.5456], ["O", 0.8445, 0.8509, 0.405], ["O", 0.8053, 0.9765, 0.965], ["B", 0.3643, 0.0121, 0.8023], ["B", 0.0313, 0.3989, 0.7791], ["O", 0.6822, 0.9093, 0.9142], ["O", 0.8653, 0.8875, 0.7782], ["O", 0.118, 0.4208, 0.7561], ["O", 0.5987, 0.8919, 0.4838], ["B", 0.2675, 0.1728, 0.6278], ["O", 0.5843, 0.7074, 0.6971], ["O", 0.7832, 0.9436, 0.5445], ["B", 0.1692, 0.1487, 0.4812], ["B", 0.4733, 0.0311, 0.865], ["B", 0.5182, 0.5264, 0.6224], ["O", 0.3113, 0.5151, 0.75], ["O", 0.4318, 0.4901, 0.6488], ["O", 0.8993, 0.3632, 0.9132]]}, "definitions": "The barrier for holes is the channel's valence edge less the insulator's, and that for electrons is the insulator's conduction edge less the channel's. By our own rule, the glass's valence edge passes over one filled level for every 20 anions, which in oxides usually puts it 0.2 to 0.7 eV under the highest, and with nitrogen can put it further. Its conduction edge passes over up to as many empty levels that are spread over fewer than ten atoms.", "notes_on_the_results": {"why_null": "Most of this design's stacks have no gap, so charge can cross their interfaces and pin the line-up. The mean barriers are left null, as are those of each stack with no gap."}, "run_times": ["r²SCAN and HSE06 on the channel's crystal in our DFT code (8 atoms): 26 s on 16 vCPUs (Intel Xeon).", "melt, quench and vibrations of the glass with PET-MAD, 6 runs (130 atoms): 2,185 to 4,788 s each on 4 vCPUs (AMD EPYC, Intel Xeon).", "r²SCAN relaxation of the glass in our DFT code, 6 runs (130 atoms): 280 to 979 s each on 16 vCPUs (AMD EPYC, Intel Xeon).", "levels of the glass in our DFT code, once with HSE06 and twice with dielectric-dependent PBE0, 6 runs (130 atoms): 328 to 1,250 s each on 16 vCPUs (AMD EPYC, Intel Xeon).", "melt and quench of the insulator on the channel with PET-MAD, 10 runs (247 atoms): 1,044 to 1,626 s each on 16 vCPUs (AMD EPYC).", "r²SCAN relaxation of the stack in our DFT code, 10 runs (247 atoms): 166 to 711 s each on 16 vCPUs (AMD EPYC, Intel Xeon)."]}